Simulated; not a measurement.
{"formula": "Hf3AuN", "space_group": "Pm-3m", "property": "relaxed structure and formation energy", "method": {"name": "r²SCAN", "program": "our DFT code", "known_error": "On compounds other than oxides and halides in our tests, it missed measured formation enthalpies by 0.06 eV per atom and volumes by 1.6% on average. Its competing phases and elements may have used any of our builds. Put on one zero, their energies agreed within 0.13 meV per atom in nine of ten, but about one magnetic run in fifty ended in another state."}, "notes": ["A learned potential took the relaxation's first steps, and DFT finished it. No distortion of lower symmetry was looked for, except any that an order of spins or orbitals brings, so the crystal may be unstable against one.", "The values with spin–orbit coupling rest on a further run, with no atom moved. All the others leave it out. In our tests on six compounds, our DFT code and VASP differed by 0.01 eV per atom on average in the coupling's effect on the formation energy.", "The hull is built from a list of measured and predicted phases of these elements, in the same method. Most of those were relaxed by a learned potential and then loosely by DFT, which in a few left the potential's cell as it was.", "In our tests the cohesive energies of 22 transition metals missed by 0.4 eV per atom on average, and a compound carries its elements' errors in proportion.", "The states at the Fermi level are averaged over about 0.1 eV.", "The formation energy is relative to hcp Hf, fcc Au and N₂ molecules."], "structure": {"cell": {"a": 4.385}, "sites": [["Hf", "3c", 0, 0.5, 0.5], ["Au", "1a", 0, 0, 0], ["N", "1b", 0.5, 0.5, 0.5]], "relaxed_in": "r²SCAN", "before_relaxation": {"source": "a calculated one, made by putting other elements into a structure from the Materials Project or the Crystallography Open Database and relaxing it with the learned potential PET-OMat", "space_group": "Pm-3m", "cell": {"a": 4.4}, "sites": [["Hf", "3c", 0, 0.5, 0.5], ["Au", "1a", 0, 0, 0], ["N", "1b", 0.5, 0.5, 0.5]]}}, "values": {"formation_energy_eV_per_atom": -1.007, "energy_above_hull_meV_per_atom": 114, "cohesive_energy_eV_per_atom": 6.47, "band_gap_eV": 0.0, "states_at_fermi_level_per_eV_per_atom": 0.47, "unenhanced_sommerfeld_coefficient_mJ_per_K2_per_mol_of_atoms": 1.12, "density_g_per_cm3": 14.71, "volume_Å3_per_atom": 16.86, "magnetic_order": "none", "formation_energy_with_spin_orbit_eV_per_atom": -1.025, "band_gap_with_spin_orbit_eV": 0.0, "states_at_fermi_level_with_spin_orbit_per_eV_per_atom": 0.5, "dimensions_of_bonding": 3, "is_polar": false, "nearest_neighbours_Å": {"Hf–N": 2.19, "Hf–Au": 3.1}, "neighbours": {"Hf": "2 N at 2.19 Å (180° apart), 8 Hf at 3.10 Å and 4 Au at 3.10 Å", "Au": "12 Hf at 3.10 Å [cuboctahedron]", "N": "6 Hf at 2.19 Å [NHf₆ octahedron]"}, "lowest_mixture_of_other_formulas": [{"formula": "Hf2Au", "space_group": "I4/mmm", "share_of_atoms": 0.4, "formation_energy_eV_per_atom": -0.461, "structure_is_from": "the Materials Project"}, {"formula": "Hf3N2", "space_group": "R-3m", "share_of_atoms": 0.333, "formation_energy_eV_per_atom": -1.608, "structure_is_from": "the Materials Project"}, {"formula": "Hf2AuN", "space_group": "Cmcm", "share_of_atoms": 0.267, "formation_energy_eV_per_atom": -1.276, "structure_is_from": "Alexandria"}], "energy_above_that_mixture_meV_per_atom": 54}, "notes_on_the_results": {"notes": ["The crystal lies 114 meV per atom above another structure of this formula, one from OQMD in space group Cmcm. That structure has a formation energy of −1.121 eV per atom and 16.8 Å³ per atom, and is listed with 10 atoms in its primitive cell. On its own mesh of k-points, that structure's gap is zero in r²SCAN.", "No lower state came from starting with parallel or opposed spins."]}, "run_times": {"relaxation_and_ground_state": ["Our DFT code, r²SCAN single point, 10 runs: from 4 s (5 atoms, 500 k-points, spin-polarised, light settings) to 43 s (10 atoms, 216 k-points, spin-polarised, light settings) on 4 vCPUs, summing to 2.5 min.", "Our DFT code, r²SCAN relaxation (5 atoms, 500 k-points, 4 steps): 8 s on 4 vCPUs (Intel Xeon 6975P-C).", "Our DFT code, r²SCAN single point (5 atoms, 11×11×11 k-mesh): 9 s on 4 vCPUs (Intel Xeon 6975P-C).", "Our DFT code, r²SCAN single point with band energies (5 atoms, 9×9×9 k-mesh, bands at 118 k-points): 8 s on 4 vCPUs (AMD EPYC).", "Our DFT code, r²SCAN single point with density of states (5 atoms, 256 k-points, 2,048-point k-mesh for the density of states): 13 s on 4 vCPUs (Intel Xeon Platinum 8259CL).", "Our DFT code, r²SCAN+SOC single point with density of states (5 atoms, 256 k-points, 2,048-point k-mesh for the density of states): 21 s on 4 vCPUs (Intel Xeon Platinum 8124M).", "Together these used 14 vCPU-minutes."]}}